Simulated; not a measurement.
{"formula": "B4O5F2", "space_group": "C2/m", "property": "relaxed structure and formation energy", "method": {"name": "r²SCAN+rVV10", "program": "dft", "known_error": "On crystals of molecules or chains in our tests, it missed measured formation enthalpies by 0.07 eV per atom and volumes by 3% on average. Its competing phases and elements may have used any of our builds. Put on one zero, their energies agreed within 0.13 meV per atom in nine of ten, but about one magnetic run in fifty ended in another state."}, "notes": ["A learned potential took the relaxation's first steps, and DFT finished it. No distortion of lower symmetry was looked for, except any that an order of spins or orbitals brings, so the crystal may be unstable against one.", "The hull is built from a list of measured and predicted phases of these elements, in the same method. Most of those were relaxed by a learned potential and then loosely by DFT, which in a few left the potential's cell as it was.", "A label such as B1 counts that element's sites, in the structure's order.", "Our list of phases has no other structure of this formula, so none was compared.", "The gap in r²SCAN+rVV10 is typically 20 to 30% too narrow, by our tests."], "caution": "Some of these results are doubtful; see the notes after them.", "values": {"formation_energy_eV_per_atom": -2.624, "energy_above_hull_meV_per_atom": 74, "cohesive_energy_eV_per_atom": 6.37, "band_gap_eV": 6.02, "gap_is_direct": false, "least_direct_gap_eV": 6.03, "density_g_per_cm3": 2.2, "volume_Å3_per_atom": 11.05, "magnetic_order": "none", "dimensions_of_bonding": 1, "is_polar": false, "nearest_neighbours_Å": {"B–F": 1.35, "B–O": 1.35}, "neighbours": {"B1": "3 O (1 at 1.35 and 2 at 1.37 Å)", "B2": "1 F at 1.35 Å and 2 O at 1.35 Å", "O1": "2 B at 1.35 Å (180° apart)", "O2": "2 B at 1.35 and 1.37 Å (124° apart)", "F": "1 B at 1.35 Å"}, "lowest_mixture_of_other_formulas": [{"formula": "BOF", "space_group": "Pca2_1", "share_of_atoms": 0.545, "formation_energy_eV_per_atom": -2.796, "structure_is_from": "our own calculations"}, {"formula": "B2O3", "space_group": "Cmc2_1", "share_of_atoms": 0.455, "formation_energy_eV_per_atom": -2.582, "structure_is_from": "the Materials Project"}], "energy_above_that_mixture_meV_per_atom": 74}, "structure": {"cell": {"a": 10.336, "b": 4.72, "c": 6.924, "beta": 133.95}, "sites": [["B", "4i", 0.0323, 0, 0.8412], ["B", "4i", 0.4807, 0, 0.7446], ["O", "2a", 0, 0, 0], ["O", "8j", 0.0526, 0.2495, 0.7635], ["F", "4i", 0.3299, 0, 0.6958]], "relaxed_in": "r²SCAN+rVV10", "before_relaxation": {"source": "a calculated one from the Alexandria database", "space_group": "C2/m", "cell": {"a": 10.867, "b": 4.752, "c": 7.32, "beta": 129.68}, "sites": [["B", "4i", 0.0323, 0, 0.8484], ["B", "4i", 0.4831, 0, 0.7505], ["O", "2a", 0, 0, 0], ["O", "8j", 0.0528, 0.2491, 0.7739], ["F", "4i", 0.3377, 0, 0.6954]]}}, "notes_on_the_results": {"notes": ["In a separate calculation of its elastic constants at 0 K, a strain lowered the structure's energy, so it came out mechanically unstable. These values are for it undistorted.", "Through its 3 O, B1 shares corners with 3 B (B–O–B 124 to 180°). Through its 2 O and 1 F, B2 shares corners with 2 B (B–O–B 124°).", "The strongest bonds, judged by their lengths, form chains, and the shortest contact between those is B–F at 2.92 Å.", "The formation energy is relative to α-rhombohedral B, O₂ molecules and F₂ molecules.", "No moments survive from a start with parallel spins.", "The band gap is indirect, from the zone-boundary point k = (0, 0, 0.5) to the zone-boundary point k = (1, 0, −0.5). The least direct gap lies at the zone-boundary point k = (1, 0, −0.5). Here k is in the reciprocal axes of the conventional cell."]}, "run_times": {"relaxation_and_ground_state": ["The learned potential PET-MAD, first guess at the structure, which DFT may not use (11 atoms): 13 s on 4 vCPUs (AMD EPYC).", "r²SCAN+rVV10 single point (11 atoms, 75 k-points, spin-polarised): 10 s on 4 vCPUs (AMD EPYC).", "r²SCAN+rVV10 relaxation, 2 runs (11 atoms): 8 s (320 k-points, 2 steps) and 12 s (75 k-points, 12 steps) on 16 vCPUs (AMD EPYC).", "r²SCAN+rVV10 single point with band energies (11 atoms, 75 k-points, bands at 170 k-points): 7 s on 16 vCPUs (AMD EPYC).", "r²SCAN+rVV10 single point with band energies (11 atoms, 75 k-points, bands at 21 k-points): 6 s on 4 vCPUs (AMD EPYC).", "Together these used 9.1 vCPU-minutes."]}}